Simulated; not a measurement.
{"material": "amorphous Tm₀.₇Sr₀.₃O₁.₃₅ on GaN", "family": "amorphous insulators on GaN and silicon carbide", "design": {"channel": "GaN", "host": "Tm", "guest": "Sr", "share": 0.3, "nitrogen": 0}, "what": "one cell of amorphous Tm₀.₇Sr₀.₃O₁.₃₅", "formula": "Sr13Tm30O58", "method": "Quenched from the melt with the learned potential PET-MAD, which also gave the vibrations, and relaxed with its cell in r²SCAN (our DFT code). The gap with vibrations is from one snapshot, so its difference from the gap at rest is noisy. A gap is at Γ. It passes over one filled level for every 20 anions, and up to as many empty ones that are spread over fewer than ten atoms. The optical permittivity is from r²SCAN in VASP.", "check_against_measurements": {"summary": "Barriers for holes were compared with 18 photoemission values from three groups, mostly of simple oxides on GaN. A change of insulator within one group's values was 0.63 eV off, against 1.03 eV for predicting no change, but among the metal oxides alone it was hardly better than predicting no change. Barriers for electrons failed the same check (1.6 eV off, no better than no change), and oxynitrides, the interface's own dipole and the other properties are unchecked.", "properties": {"barrier for holes": {"bar": "missed, with an error in a change of 0.63 eV, where 0.5 was allowed and predicting no change gives 1.03", "least_change_taken_as_resolved": "0.65 eV"}}, "failed": {"barrier for electrons": "an error in a change of 1.63 eV, against a bar of 0.50 and 1.60 for predicting no change"}}, "caveats": ["The learned potential treated Tm as Lu. DFT has Tm with its 4f shell in the core, so the edges leave out any 4f levels.", "The hybrid's gaps of these glasses can miss those of real films by about 2 eV either way. Silica's is 9.9 eV against a measured 8.9 (Afanas'ev and Stesmans, 2000), and MgO's barriers on GaN are 2.3 eV for holes and 0.1 for electrons, against a measured 1.2 and 2.8 (Supardan and colleagues, 2019)."], "caution": "Some of these results are doubtful; see the notes after them.", "quench_ps": 14.4, "partly_crystallised": false, "density_g_cm3": 7.274, "optical_permittivity_zz": 3.501, "gap_ev": {"r2scan": 3.459, "hse06": 4.447, "dielectric_dependent_pbe0": 5.492, "dielectric_dependent_pbe0_with_vibrations": 5.077}, "cations": {"Sr": {"anions_around": 5.538, "median_bond_angstrom": 2.534}, "Tm": {"anions_around": 5.5, "median_bond_angstrom": 2.195}}, "largest_force_left_ev_angstrom": 0.033, "structure_from_learned_potential": {"lattice_angstrom": [[11.769, 0.0, 0.0], [0.0, 11.769, 0.0], [0.0, 0.0, 11.769]], "sites_fractional": [["O", 0.3851, 0.5967, 0.1702], ["O", 0.0554, 0.3419, 0.4813], ["O", 0.6714, 0.63, 0.0917], ["O", 0.0185, 0.3885, 0.9013], ["Tm", 0.563, 0.6525, 0.2332], ["O", 0.111, 0.9567, 0.031], ["O", 0.2441, 0.9256, 0.2607], ["O", 0.1329, 0.2035, 0.0359], ["O", 0.9389, 0.1581, 0.2332], ["Sr", 0.4963, 0.2022, 0.9164], ["Sr", 0.86, 0.7598, 0.6233], ["O", 0.8608, 0.1296, 0.9589], ["O", 0.528, 0.3894, 0.7367], ["Sr", 0.0091, 0.0177, 0.8575], ["O", 0.5631, 0.4186, 0.0466], ["O", 0.0283, 0.0666, 0.6564], ["Sr", 0.0307, 0.3797, 0.1145], ["O", 0.5172, 0.6271, 0.8375], ["Tm", 0.8732, 0.0258, 0.3624], ["O", 0.7097, 0.7336, 0.3152], ["Tm", 0.6731, 0.2909, 0.6782], ["Tm", 0.0824, 0.0607, 0.1777], ["Tm", 0.7868, 0.1694, 0.13], ["Tm", 0.1847, 0.3194, 0.8871], ["O", 0.2595, 0.4765, 0.4321], ["Sr", 0.3317, 0.5771, 0.9602], ["Tm", 0.2724, 0.9548, 0.9613], ["Tm", 0.3584, 0.627, 0.4486], ["O", 0.7896, 0.5143, 0.8854], ["O", 0.6488, 0.1174, 0.6346], ["Tm", 0.8881, 0.6507, 0.3059], ["O", 0.7377, 0.8402, 0.9848], ["O", 0.8896, 0.1563, 0.487], ["Tm", 0.6564, 0.5229, 0.4613], ["Sr", 0.1864, 0.7913, 0.6745], ["O", 0.2196, 0.487, 0.8155], ["Sr", 0.0752, 0.5477, 0.5017], ["Tm", 0.8269, 0.0553, 0.6272], ["Tm", 0.6124, 0.4711, 0.8802], ["Tm", 0.5182, 0.0079, 0.695], ["O", 0.0066, 0.9335, 0.2859], ["Tm", 0.5229, 0.0475, 0.1748], ["O", 0.209, 0.9541, 0.7947], ["O", 0.6897, 0.6524, 0.5848], ["Tm", 0.7047, 0.4335, 0.1688], ["Tm", 0.7325, 0.8399, 0.168], ["Sr", 0.348, 0.4233, 0.6525], ["Tm", 0.73, 0.0029, 0.9089], ["O", 0.4529, 0.2312, 0.2165], ["O", 0.2931, 0.1899, 0.5025], ["O", 0.5134, 0.8466, 0.6223], ["O", 0.3205, 0.7937, 0.0206], ["O", 0.6382, 0.0963, 0.0486], ["O", 0.8316, 0.9445, 0.7687], ["O", 0.5373, 0.8489, 0.1602], ["O", 0.8561, 0.2554, 0.7146], ["O", 0.5605, 0.9744, 0.8584], ["O", 0.8046, 0.9299, 0.5033], ["O", 0.9869, 0.7287, 0.442], ["O", 0.3264, 0.6645, 0.617], ["Tm", 0.3533, 0.7941, 0.2095], ["Sr", 0.8709, 0.3234, 0.376], ["O", 0.3393, 0.3362, 0.9967], ["O", 0.3793, 0.0664, 0.0572], ["Tm", 0.85, 0.3116, 0.8962], ["O", 0.8853, 0.73, 0.1452], ["Tm", 0.1992, 0.5463, 0.2324], ["Tm", 0.3088, 0.0439, 0.3897], ["Tm", 0.0496, 0.5585, 0.8386], ["O", 0.486, 0.0339, 0.359], ["O", 0.7862, 0.5062, 0.3228], ["Tm", 0.2287, 0.0867, 0.6618], ["O", 0.9819, 0.7038, 0.9159], ["O", 0.3882, 0.1169, 0.7403], ["O", 0.7037, 0.2714, 0.2549], ["O", 0.0345, 0.636, 0.6796], ["O", 0.1642, 0.2465, 0.7258], ["O", 0.6939, 0.3592, 0.5123], ["O", 0.7362, 0.0034, 0.2444], ["Sr", 0.0767, 0.7609, 0.0792], ["Tm", 0.2065, 0.3051, 0.3931], ["O", 0.222, 0.7043, 0.3234], ["O", 0.1491, 0.5641, 0.0613], ["Tm", 0.5201, 0.6717, 0.6593], ["O", 0.216, 0.9388, 0.5135], ["Tm", 0.0077, 0.2388, 0.6217], ["O", 0.2488, 0.3731, 0.22], ["Tm", 0.8162, 0.6719, 0.979], ["Sr", 0.5336, 0.7947, 0.9546], ["Tm", 0.2893, 0.2131, 0.1262], ["Sr", 0.5645, 0.2341, 0.3941], ["O", 0.203, 0.1526, 0.2815], ["O", 0.0268, 0.5237, 0.2844], ["O", 0.4593, 0.7426, 0.3545], ["O", 0.5569, 0.4794, 0.2911], ["Sr", 0.6074, 0.8717, 0.4374], ["O", 0.4905, 0.5383, 0.5293], ["O", 0.6763, 0.2912, 0.8637], ["Tm", 0.1212, 0.8431, 0.386], ["Tm", 0.4358, 0.4088, 0.1695], ["O", 0.835, 0.3448, 0.0795]]}, "structure_after_r2scan": {"lattice_angstrom": [[12.164, 0.063, 0.038], [0.063, 11.412, 0.038], [0.038, 0.038, 11.735]], "sites_fractional": [["O", 0.3816, 0.6008, 0.1613], ["O", 0.0551, 0.3328, 0.4798], ["O", 0.6729, 0.6214, 0.0802], ["O", 0.0196, 0.3841, 0.9033], ["Tm", 0.5596, 0.66, 0.2202], ["O", 0.1176, 0.9614, 0.0276], ["O", 0.2385, 0.9238, 0.2622], ["O", 0.1432, 0.207, 0.0465], ["O", 0.9461, 0.1571, 0.2338], ["Sr", 0.5044, 0.2109, 0.9344], ["Sr", 0.8606, 0.76, 0.6236], ["O", 0.8638, 0.1264, 0.9577], ["O", 0.5327, 0.4158, 0.7397], ["Sr", 0.9971, 0.9736, 0.8533], ["O", 0.5669, 0.406, 0.0487], ["O", 0.0285, 0.0582, 0.6619], ["Sr", 0.022, 0.3668, 0.1177], ["O", 0.5217, 0.6401, 0.847], ["Tm", 0.8816, 0.0145, 0.363], ["O", 0.7031, 0.7263, 0.3096], ["Tm", 0.6697, 0.3083, 0.6771], ["Tm", 0.0927, 0.0584, 0.1809], ["Tm", 0.7933, 0.1616, 0.1332], ["Tm", 0.1856, 0.3164, 0.8889], ["O", 0.2614, 0.4687, 0.4657], ["Sr", 0.3349, 0.5854, 0.9507], ["Tm", 0.2729, 0.9708, 0.9441], ["Tm", 0.3639, 0.6209, 0.4484], ["O", 0.7939, 0.5161, 0.8764], ["O", 0.6275, 0.1355, 0.6194], ["Tm", 0.8902, 0.6531, 0.3008], ["O", 0.731, 0.8478, 0.9778], ["O", 0.8933, 0.1475, 0.49], ["Tm", 0.6619, 0.5359, 0.4489], ["Sr", 0.1918, 0.769, 0.6736], ["O", 0.2178, 0.4901, 0.8167], ["Sr", 0.0734, 0.5414, 0.4995], ["Tm", 0.8021, 0.0623, 0.6218], ["Tm", 0.6191, 0.4824, 0.8919], ["Tm", 0.4967, 0.0252, 0.6918], ["O", 0.01, 0.9192, 0.2762], ["Tm", 0.5242, 0.0524, 0.1806], ["O", 0.1876, 0.9292, 0.792], ["O", 0.6873, 0.665, 0.5782], ["Tm", 0.7067, 0.4318, 0.1688], ["Tm", 0.7273, 0.8432, 0.1625], ["Sr", 0.347, 0.4292, 0.6585], ["Tm", 0.7296, 0.017, 0.9011], ["O", 0.4572, 0.2312, 0.2207], ["O", 0.297, 0.1736, 0.5169], ["O", 0.511, 0.8527, 0.6372], ["O", 0.329, 0.8054, 0.0091], ["O", 0.6441, 0.0917, 0.0556], ["O", 0.8198, 0.9428, 0.7582], ["O", 0.5379, 0.8502, 0.1536], ["O", 0.8451, 0.2501, 0.7095], ["O", 0.5662, 0.0085, 0.8462], ["O", 0.7951, 0.9278, 0.5002], ["O", 0.9839, 0.7272, 0.4419], ["O", 0.3448, 0.6558, 0.6235], ["Tm", 0.352, 0.7985, 0.1993], ["Sr", 0.8719, 0.3187, 0.379], ["O", 0.3402, 0.3433, 0.0031], ["O", 0.3841, 0.0623, 0.0666], ["Tm", 0.8498, 0.3129, 0.8924], ["O", 0.8768, 0.7328, 0.1375], ["Tm", 0.1971, 0.5481, 0.2152], ["Tm", 0.3144, 0.0328, 0.3959], ["Tm", 0.053, 0.5619, 0.8497], ["O", 0.4882, 0.0292, 0.365], ["O", 0.7948, 0.5036, 0.3165], ["Tm", 0.2108, 0.0725, 0.6679], ["O", 0.9752, 0.7238, 0.9092], ["O", 0.3531, 0.0881, 0.7854], ["O", 0.7085, 0.2652, 0.2582], ["O", 0.0381, 0.6291, 0.6816], ["O", 0.1578, 0.2453, 0.7255], ["O", 0.7039, 0.3686, 0.5085], ["O", 0.7492, 0.0015, 0.2472], ["Sr", 0.0653, 0.7693, 0.0801], ["Tm", 0.2121, 0.3, 0.4079], ["O", 0.2252, 0.6948, 0.3234], ["O", 0.1451, 0.5727, 0.0438], ["Tm", 0.5244, 0.6648, 0.6636], ["O", 0.2164, 0.9253, 0.5158], ["Tm", 0.0016, 0.2336, 0.627], ["O", 0.261, 0.3779, 0.2362], ["Tm", 0.8136, 0.6794, 0.9703], ["Sr", 0.5289, 0.8225, 0.9434], ["Tm", 0.2948, 0.2152, 0.135], ["Sr", 0.5724, 0.2376, 0.3999], ["O", 0.2099, 0.1503, 0.2905], ["O", 0.0303, 0.5304, 0.2733], ["O", 0.4545, 0.7458, 0.3469], ["O", 0.5622, 0.483, 0.2854], ["Sr", 0.6074, 0.8631, 0.4466], ["O", 0.5008, 0.5363, 0.5187], ["O", 0.6781, 0.2936, 0.8632], ["Tm", 0.1239, 0.835, 0.3849], ["Tm", 0.4402, 0.4127, 0.1696], ["O", 0.8347, 0.3441, 0.0769]]}, "notes_on_the_results": {"known_limit": "Against 12 measured cases on GaN and SiC, ten of this method's conduction edges were within about 0.8 eV, as often high as low. MgO's was about 3 eV too low, and that of an oxide of Al and Ti 1.5 eV too high. So a change in the barrier for electrons between insulators was no better than predicting none. Where our DFT code holds a lanthanide's 4f shell in the core, it uses pslibrary's PAW files with an added f projector. That projector was set by agreement with VASP, so a repeat in VASP isn't wholly independent. "}, "run_times": ["r²SCAN and HSE06 on the channel's crystal in our DFT code (4 atoms): 11 s on 16 vCPUs (Intel Xeon).", "melt, quench and vibrations of the glass with PET-MAD, 6 runs (101 atoms): 1,858 to 2,205 s each on 4 vCPUs (AMD EPYC).", "r²SCAN relaxation of the glass in our DFT code, 6 runs (101 atoms): 130 to 742 s each on 16 vCPUs (AMD EPYC, Intel Xeon).", "levels of the glass in our DFT code, once with HSE06 and twice with dielectric-dependent PBE0, 6 runs (101 atoms): 236 to 403 s each on 16 vCPUs (AMD EPYC, Intel Xeon).", "melt and quench of the insulator on the channel with PET-MAD, 10 runs (278 atoms): 1,214 to 5,338 s each on 16 vCPUs (AMD EPYC, Intel Xeon).", "r²SCAN relaxation of the stack in our DFT code, 10 runs (368 atoms): 481 to 932 s each on 16 vCPUs (AMD EPYC, Intel Xeon)."]}